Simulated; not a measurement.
{"formula": "Ag2PoBr8", "space_group": "C2/m", "property": "Bader charges", "method": {"name": "r²SCAN+rVV10, with Bader's analysis of the density", "program": "our DFT code", "known_error": "In our tests on over 100 crystals, our DFT code's and VASP's mean charges of an element differed by 0.01 e in the median, and by about 0.3 e at most, in perchlorates, where our DFT code's match a calculation with all the electrons."}, "notes": ["Sites are numbered by element in the order of the structure's list, and are given only where an element's atoms differ by 0.05 e or more.", "A Bader charge is not an oxidation state: in a salt it's usually smaller, and in an alloy it also counts how the atoms share the space.", "Our own script averages the atoms' charges, and gives any maximum of the density on a bond between two like atoms of a non-metal or metalloid to those atoms.", "The values leave out spin–orbit coupling.", "The remaining notes are on the crystal's structure and ground state.", "Nearly all the compounds of Po from which the hull is built are copies of like elements' compounds, so a missing competing phase is likelier than usual.", "Without spin–orbit coupling, the gap in r²SCAN+rVV10 of a compound of Pb, Bi or Po can be far wider than the real one, as it is in PbTe and Bi₂Te₃.", "With spin–orbit coupling a gap in r²SCAN+rVV10 is usually too narrow, so it needn't be nearer the real one than the gap without."], "values": {"mean_charges_e": {"Ag": 0.51, "Po": 1.64, "Br": -0.33}, "charges_of_unlike_sites_e": {"Br1": -0.39, "Br2": -0.07, "Br3": -0.43}, "mean_basin_volumes_Å3": {"Ag": 20.7, "Po": 20.7, "Br": 36.6}}, "structure": {"cell": {"a": 10.889, "b": 10.382, "c": 7.078, "beta": 113.25}, "sites": [["Ag", "4i", 0.1476, 0, 0.5829], ["Po", "2a", 0, 0, 0], ["Br", "4i", 0.2576, 0, 0.3152], ["Br", "4i", 0.4172, 0, 0.8293], ["Br", "8j", 0.0776, 0.1878, 0.7919]], "relaxed_in": "r²SCAN+rVV10", "starting_structure": "a guess, made by putting other elements into another crystal's structure, with its cell estimated from like compounds, by learned potentials and a fit to DFT's volumes"}, "ground_state": {"method": "r²SCAN+rVV10", "program": "our DFT code", "energy_above_hull_meV_per_atom": 64, "magnetic_order": "none"}, "notes_on_the_results": {"notes": ["The basins leave out 4% of the cell, where the density is under 0.001 electrons per bohr³."]}, "run_times": {"this_property": ["Our DFT code, r²SCAN+rVV10 single point with Bader charges (11 atoms, 120 k-points): 16 s on 16 vCPUs (Intel Xeon)."]}}